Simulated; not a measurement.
{"formula": "Ti4Nb5In2", "space_group": "C2/m", "property": "relaxed structure and formation energy", "method": {"name": "r²SCAN", "program": "dft", "known_error": "On alloys and other crystals with few anions or none in our tests, it missed measured formation enthalpies by 0.05 eV per atom and volumes by 1.5% on average. Its competing phases and elements may have used any of our builds. Put on one zero, their energies agreed within 0.13 meV per atom in nine of ten, but about one magnetic run in fifty ended in another state."}, "notes": ["A learned potential took the relaxation's first steps, and DFT finished it. No distortion of lower symmetry was looked for, except any that an order of spins or orbitals brings, so the crystal may be unstable against one.", "The hull is built from a list of measured and predicted phases of these elements, in the same method. Most of those were relaxed by a learned potential and then loosely by DFT, which in a few left the potential's cell as it was.", "In our tests the cohesive energies of 22 transition metals missed by 0.4 eV per atom on average, and a compound carries its elements' errors in proportion.", "The states at the Fermi level are averaged over about 0.1 eV.", "A label such as Ti1 counts that element's sites, in the structure's order.", "The formation energy is relative to ω-Ti (lower in r²SCAN than its usual form), bcc Nb and tetragonal In.", "Our list of phases has no other structure of this formula, so none was compared."], "values": {"formation_energy_eV_per_atom": -0.072, "energy_above_hull_meV_per_atom": 71, "cohesive_energy_eV_per_atom": 5.14, "band_gap_eV": 0.0, "states_at_fermi_level_per_eV_per_atom": 0.87, "unenhanced_sommerfeld_coefficient_mJ_per_K2_per_mol_of_atoms": 2.06, "density_g_per_cm3": 7.35, "volume_Å3_per_atom": 18.2, "magnetic_order": "none", "dimensions_of_bonding": 3, "is_polar": false, "nearest_neighbours_Å": {"Ti–Nb": 2.7, "Nb–Nb": 2.75, "Ti–In": 2.93}, "neighbours": {"Ti1": "8 Nb at 2.76 to 3.39 Å, 2 In at 2.93 Å and 4 Ti (1 at 3.01, 2 at 3.40 and 1 at 3.48 Å)", "Ti2": "5 Nb (2 at 2.70, 2 at 2.85 and 1 at 3.53 Å), 4 In (2 at 2.94, 1 at 3.13 and 1 at 3.27 Å) and 5 Ti (2 at 3.04, 2 at 3.40 and 1 at 3.48 Å)", "Nb1": "6 Ti (4 at 2.70 and 2 at 3.53 Å), 4 In at 2.96 Å and 4 Nb (2 at 3.26 and 2 at 3.40 Å)", "Nb2": "6 Nb (2 at 2.75 and 4 at 3.26 to 3.40 Å), 5 Ti (2 at 2.85, 2 at 2.90 and 1 at 3.39 Å) and 3 In (2 at 2.99 and 1 at 3.17 Å)", "Nb3": "8 Nb (4 at 2.75 to 2.90 and 4 at 3.29 to 3.40 Å), 5 Ti (2 at 2.76, 2 at 2.91 and 1 at 3.10 Å) and 1 In at 3.23 Å", "In": "6 Ti at 2.93 to 3.27 Å, 6 Nb at 2.96 to 3.23 Å and 2 In at 3.40 Å"}, "lowest_mixture_of_other_formulas": [{"formula": "Ti2NbIn", "space_group": "Cmcm", "share_of_atoms": 0.727, "formation_energy_eV_per_atom": -0.197, "structure_is_by_analogy": true}, {"formula": "Nb", "share_of_atoms": 0.273}], "energy_above_that_mixture_meV_per_atom": 71}, "structure": {"cell": {"a": 10.466, "b": 3.399, "c": 11.684, "beta": 105.54}, "sites": [["Ti", "4i", 0.0968, 0, 0.6214], ["Ti", "4i", 0.2973, 0, 0.9118], ["Nb", "2a", 0, 0, 0], ["Nb", "4i", 0.1769, 0, 0.2761], ["Nb", "4i", 0.3631, 0, 0.5521], ["In", "4i", 0.4364, 0, 0.1844]], "relaxed_in": "r²SCAN", "before_relaxation": {"source": "a calculated one from the Alexandria database", "space_group": "C2/m", "cell": {"a": 10.423, "b": 3.44, "c": 11.689, "beta": 105.52}, "sites": [["Ti", "4i", 0.0963, 0, 0.6223], ["Ti", "4i", 0.2961, 0, 0.9113], ["Nb", "2a", 0, 0, 0], ["Nb", "4i", 0.1799, 0, 0.2756], ["Nb", "4i", 0.3629, 0, 0.5515], ["In", "4i", 0.4388, 0, 0.1845]]}}, "notes_on_the_results": {"notes": ["No lower state came from starting with parallel or opposed spins. The first, coarse run had moments, which died in the relaxation."]}, "run_times": {"relaxation_and_ground_state": ["The learned potential PET-MAD, first guess at the structure, which DFT may not use (11 atoms): 16 s on 4 vCPUs (AMD EPYC).", "r²SCAN single point, 3 runs (11 atoms): from 14 s (225 k-points, light settings) to 18 s (54 k-points, spin-polarised) on 4 vCPUs (AMD EPYC), summing to 46 s.", "r²SCAN single point, 19 runs: from 7 s (11 atoms, 225 k-points, spin-polarised, light settings) to 42 s (22 atoms, 120 k-points, spin-polarised, light settings) on 16 vCPUs, summing to 5.5 min.", "r²SCAN relaxation, 2 runs (11 atoms, 225 k-points, spin-polarised, 11 steps): 56 to 58 s each on 16 vCPUs (AMD EPYC).", "r²SCAN single point with band energies (11 atoms, 240 k-points, bands at 314 k-points): 24 s on 16 vCPUs (AMD EPYC).", "Together these used 2.1 vCPU-hours."]}}